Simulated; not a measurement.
{"formula": "Li4GeS4", "space_group": "Pnma", "property": "phonon spectrum", "method": {"name": "harmonic phonons by finite displacements in r²SCAN", "program": "The DFT code for the forces and phonopy 4.13 for the interpolation, with our own scripts for the force constants and sums", "known_error": "In our tests of r²SCAN on insulators without moments, the highest optical frequency at Γ, without any longitudinal shift, was typically 1.3% from the measured one (91 crystals) and the entropy at 298 K 1.2% (62), with nine in ten within about 6 and 4%, but one soft polar mode was 30% too low."}, "notes": ["The force constants are from frozen waves at 8 distinct wavevectors, on a superlattice that is at least 12 Å across.", "The LO–TO splitting is from Born charges and ε∞ found by perturbation theory with r²SCAN.", "The optical frequencies at Γ are without the shift of the longitudinal modes.", "The sums over the modes are given whether or not the crystal survives to each temperature, and leave out anharmonicity and thermal expansion.", "An instability between the calculated wavevectors could be missed, as could a weak one to a uniform strain.", "The Debye temperature is that of a Debye spectrum with the same mean frequency, and can lie far from the usual one, which rests on the sound waves.", "The dispersion's lines are in the reciprocal axes of the conventional cell, and run from Γ up to the wave that doubles the primitive cell. A point with * is interpolated, which is least sure for the lowest branches, and can make a real mode imaginary. At ζ = 0 the longitudinal modes have their shift for that direction. Only the lowest and the highest modes are listed, and … stands for the rest.", "Wavevectors q are in the reciprocal axes of the conventional cell.", "The remaining notes are on the crystal's structure and ground state.", "The gap in r²SCAN is typically 20 to 30% too narrow, by our tests."], "caution": "Some of these results are doubtful; see the notes after them.", "structure": {"cell": {"a": 14.056, "b": 7.744, "c": 6.172}, "sites": [["Li", "4a", 0, 0, 0], ["Li", "4c", 0.0874, 0.25, 0.3724], ["Li", "8d", 0.1778, 0.5012, 0.8135], ["Ge", "4c", 0.4112, 0.25, 0.851], ["S", "4c", 0.0621, 0.25, 0.7684], ["S", "4c", 0.414, 0.25, 0.2091], ["S", "8d", 0.1563, 0.5141, 0.2186]], "relaxed_in": "r²SCAN", "starting_structure": "a measured one from the Crystallography Open Database"}, "values": {"has_imaginary_modes": null, "highest_frequency_cm-1": 487, "optical_frequencies_at_gamma_cm-1": [36, 48, 53, 54, 80, 81, 82, 83, 86, 101, 108, 108, 110, 117, 121, 124, 128, 130, 130, 135, 144, 153, 155, 156, 161, 163, 167, 173, 174, 185, 186, 189, 190, 192, 196, 199, 200, 200, 202, 203, 204, 209, 220, 220, 224, 225, 230, 231, 233, 234, 242, 257, 261, 272, 274, 279, 286, 288, 294, 298, 299, 300, 300, 326, 327, 330, 332, 334, 340, 342, 345, 346, 346, 347, 347, 348, 349, 351, 351, 355, 359, 363, 367, 374, 380, 384, 384, 390, 392, 395, 399, 402, 404, 407, 413, 413, 414, 417, 419, 422, 430, 432, 449, 462, 481], "highest_longitudinal_frequency_at_gamma_cm-1": 487, "frequencies_at_zone_boundary_cm-1": {"q = (1/2, 0, 1/2)": [16, 16, 69, 69, 77, 77, 77, 77, 88, 88, 93, 93, 102, 102, 106, 106, 109, 109, 116, 116, 123, 123, 129, 129, 132, 132, 133, 133, 153, 153, 160, 160, 164, 164, 173, 173, 181, 181, 184, 184, 214, 214, 214, 214, 235, 235, 236, 236, 252, 252, 252, 252, 256, 256, 265, 265, 277, 277, 282, 282, 295, 295, 302, 302, 303, 303, 330, 330, 332, 332, 339, 339, 341, 341, 344, 344, 346, 346, 352, 352, 363, 363, 366, 366, 370, 370, 372, 372, 391, 391, 392, 392, 399, 399, 414, 414, 416, 416, 416, 416, 430, 430, 438, 438, 446, 446, 468, 468], "q = (0, 0, 1/2)": [16, 16, 63, 63, 77, 77, 83, 83, 88, 88, 92, 92, 103, 103, 106, 106, 110, 110, 114, 114, 122, 122, 123, 123, 134, 134, 137, 137, 158, 158, 160, 160, 165, 165, 174, 174, 178, 178, 186, 186, 212, 212, 214, 214, 231, 231, 237, 237, 251, 251, 253, 253, 258, 258, 262, 262, 280, 280, 285, 285, 293, 293, 302, 302, 304, 304, 330, 330, 330, 330, 341, 341, 341, 341, 344, 344, 346, 346, 352, 352, 363, 363, 366, 366, 370, 370, 372, 372, 391, 391, 392, 392, 399, 399, 414, 414, 417, 417, 419, 419, 427, 427, 437, 437, 444, 444, 470, 470], "q = (1/2, 0, 0)": [25, 25, 33, 33, 50, 50, 58, 58, 81, 81, 90, 90, 102, 102, 112, 112, 115, 115, 125, 125, 132, 132, 137, 137, 154, 154, 161, 161, 167, 167, 173, 173, 184, 184, 188, 188, 194, 194, 201, 201, 203, 203, 207, 207, 213, 213, 222, 222, 227, 227, 233, 233, 238, 238, 254, 254, 281, 281, 282, 282, 291, 291, 300, 300, 302, 302, 327, 327, 332, 332, 337, 337, 343, 343, 345, 345, 348, 348, 349, 349, 350, 350, 361, 361, 365, 365, 382, 382, 386, 386, 395, 395, 401, 401, 402, 402, 413, 413, 414, 414, 426, 426, 427, 427, 444, 444, 484, 484], "q = (0, 1/2, 1/2)": [53, 53, 59, 59, 78, 78, 79, 79, 89, 89, 95, 95, 108, 108, 110, 110, 113, 113, 125, 125, 128, 128, 129, 129, 134, 134, 142, 142, 163, 163, 174, 174, 177, 177, 178, 178, 183, 183, 197, 197, 197, 197, 199, 199, 209, 209, 219, 219, 248, 248, 249, 249, 261, 261, 262, 262, 278, 278, 281, 281, 295, 295, 298, 298, 313, 313, 315, 315, 335, 335, 337, 337, 339, 339, 345, 345, 348, 348, 350, 350, 359, 359, 360, 360, 379, 379, 381, 381, 390, 390, 398, 398, 400, 400, 409, 409, 422, 422, 423, 423, 429, 429, 432, 432, 448, 448, 451, 451], "q = (0, 1/2, 0)": [53, 53, 56, 56, 65, 65, 75, 75, 82, 82, 91, 91, 96, 96, 113, 113, 123, 123, 132, 132, 143, 143, 144, 144, 163, 163, 166, 166, 174, 174, 176, 176, 183, 183, 184, 184, 192, 192, 194, 194, 204, 204, 205, 205, 209, 209, 211, 211, 224, 224, 228, 228, 243, 243, 244, 244, 272, 272, 282, 282, 293, 293, 296, 296, 312, 312, 314, 314, 332, 332, 336, 336, 343, 343, 347, 347, 349, 349, 351, 351, 357, 357, 361, 361, 370, 370, 372, 372, 387, 387, 390, 390, 398, 398, 398, 398, 411, 411, 423, 423, 431, 431, 432, 432, 452, 452, 456, 456], "q = (1/2, 1/2, 1/2)": [57, 57, 57, 57, 77, 77, 77, 77, 92, 92, 92, 92, 109, 109, 109, 109, 116, 116, 116, 116, 129, 129, 129, 129, 139, 139, 139, 139, 169, 169, 169, 169, 180, 180, 180, 180, 188, 188, 188, 188, 198, 198, 198, 198, 214, 214, 214, 214, 248, 248, 248, 248, 261, 261, 261, 261, 279, 279, 279, 279, 298, 298, 298, 298, 314, 314, 314, 314, 336, 336, 336, 336, 342, 342, 342, 342, 348, 348, 348, 348, 360, 360, 360, 360, 381, 381, 381, 381, 392, 392, 392, 392, 406, 406, 406, 406, 422, 422, 422, 422, 432, 432, 432, 432, 449, 449, 449, 449], "q = (1/2, 1/2, 0)": [60, 60, 60, 60, 65, 65, 65, 65, 85, 85, 85, 85, 102, 102, 102, 102, 131, 131, 131, 131, 144, 144, 144, 144, 163, 163, 163, 163, 177, 177, 177, 177, 185, 185, 185, 185, 193, 193, 193, 193, 203, 203, 203, 203, 209, 209, 209, 209, 226, 226, 226, 226, 243, 243, 243, 243, 277, 277, 277, 277, 296, 296, 296, 296, 313, 313, 313, 313, 334, 334, 334, 334, 346, 346, 346, 346, 350, 350, 350, 350, 360, 360, 360, 360, 370, 370, 370, 370, 389, 389, 389, 389, 398, 398, 398, 398, 418, 418, 418, 418, 430, 430, 430, 430, 455, 455, 455, 455]}, "dispersion_cm-1": {"(ζ, 0, 0)": {"ζ = 0": [0, 0, 0, 36, 48, 53, 54, 80, 81, 82, 83, 86, 101, 108, 110, 110, 117, "…", 432, 439, 449, 481, 487], "ζ = 1/4*": [13, 17, 31, 33, 47, 48, 53, 75, 81, 82, 87, 89, 101, 106, 111, "…", 430, 441, 448, 482, 486], "ζ = 1/2": [25, 25, 33, 33, 50, 50, 58, 58, 81, 81, 90, 90, 102, 102, 112, 112, 115, 115, 125, 125, 132, 132, 137, 137, 154, 154, 161, 161, 167, 167, "…", 414, 414, 426, 426, 427, 427, 444, 444, 484, 484]}, "(0, ζ, 0)": {"ζ = 0": [0, 0, 0, 36, 48, 53, 72, 80, 81, 82, 83, 86, 101, 108, 108, 110, 117, "…", 432, 449, 462, 463, 481], "ζ = 1/4*": [27, 30, 51, 54, 59, 62, 66, 71, 82, 84, 91, 97, 98, 100, 103, "…", 439, 444, 457, 461, 471], "ζ = 1/2": [53, 53, 55, 55, 65, 65, 75, 75, 82, 82, 91, 91, 96, 96, 113, 113, 123, 123, 132, 132, 143, 143, 143, 143, 163, 163, 166, 166, 174, 174, "…", 423, 423, 431, 431, 431, 431, 452, 452, 456, 456]}, "(0, 0, ζ)": {"ζ = 0": [0, 0, 0, 36, 48, 53, 54, 80, 81, 82, 86, 94, 101, 108, 108, 110, 117, "…", 430, 442, 450, 462, 481], "ζ = 1/4*": [23, 28, 37, 54, 60, 62, 63, 69, 79, 88, 89, 101, 106, 106, 108, "…", 434, 440, 454, 459, 477], "ζ = 1/2": [16, 16, 63, 63, 77, 77, 83, 83, 88, 88, 92, 92, 103, 103, 106, 106, 110, 110, 114, 114, 122, 122, 123, 123, 134, 134, 137, 137, 158, 158, "…", 419, 419, 427, 427, 437, 437, 444, 444, 470, 470]}}, "density_of_states": {"bin_width_cm-1": 25, "percent_of_modes": [0, 2, 4, 5, 6, 7, 6, 7, 6, 6, 3, 6, 4, 11, 7, 7, 7, 5, 2, 0]}, "mean_frequency_cm-1": 256, "mean_frequency_by_element_cm-1": {"Li": 294, "Ge": 211, "S": 229}, "debye_temperature_of_the_mean_frequency_K": 491, "widest_gap_cm-1": 6, "branch_groups": [{"branches": 56, "range_cm-1": [0, 265], "kinetic_energy_percent": {"S": 56, "Li": 30, "Ge": 14}}, {"branches": 52, "range_cm-1": [271, 487], "kinetic_energy_percent": {"Li": 61, "S": 32}}], "zero_point_energy_meV_per_atom": 47.6, "vibrational_free_energy_meV_per_atom": {"50 K": 47, "100 K": 45, "200 K": 32, "298 K": 11, "600 K": -96, "1000 K": -295}, "vibrational_entropy_J_per_K_mol_atoms": {"50 K": 2.1, "100 K": 7.0, "200 K": 17.1, "298 K": 25.2, "600 K": 41.3, "1000 K": 53.7}, "isochoric_heat_capacity_J_per_K_mol_atoms": {"50 K": 4.1, "100 K": 10.5, "200 K": 18.5, "298 K": 21.6, "600 K": 24.0, "1000 K": 24.6}, "isochoric_specific_heat_at_298_K_J_per_g_K": 0.849, "mean_on_site_force_constant_N_per_m": {"Li": 40, "Ge": 274, "S": 124}, "rms_displacement_along_one_axis_at_298_K_Å": null, "rms_displacement_along_one_axis_at_0_K_Å": null, "rms_displacement_by_axis_at_298_K_Å": null}, "ground_state": {"method": "r²SCAN", "program": "dft", "energy_above_hull_meV_per_atom": 0, "magnetic_order": "none"}, "notes_on_the_results": {"notes": ["The mode of 16 cm⁻¹ at q = (1/2, 0, 1/2) is within the calculation's noise of zero, and so might be imaginary.", "The zone's boundary is listed only where a wave doubles the cell. The softest mode there has 59% of its kinetic energy on Li, 27% on S and 14% on Ge. Li moves furthest.", "A mode at Γ or on the zone's boundary is too soft, beside the calculation's noise, to be sure of its frequency or that it's real, so the displacements are unsettled and may be far off, and the sums at 50 to 200 K are less sure than the rest."]}, "run_times": {"this_property": ["r²SCAN single point (36 atoms, 32 k-points): 34 s on 4 vCPUs (AMD EPYC).", "r²SCAN single point, 139 runs: from 10 s (36 atoms, 32 k-points) to 40 s (72 atoms, 16 k-points) on 16 vCPUs (AMD EPYC), summing to 56 min.", "r²SCAN DFPT permittivity and Born charges with their ground state (36 atoms, 18 k-points, further k-points of its own for the field's response): 47 s on 16 vCPUs (AMD EPYC).", "phonopy, phonon spectrum and thermal properties from given force constants (36 atoms): 8 s on 4 vCPUs (AMD EPYC).", "phonopy, phonon density of states from given force constants (36 atoms): 3 s on 4 vCPUs (AMD EPYC).", "phonopy, phonon dispersion from given force constants (36 atoms): 3 s on 4 vCPUs (AMD EPYC).", "Together these used 15 vCPU-hours."]}}